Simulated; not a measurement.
{"formula": "Sr2H2Po", "space_group": "I4/mmm", "property": "spin–orbit splittings at the band edges", "method": {"name": "r²SCAN with spin–orbit coupling", "program": "dft", "known_error": "In our tests on 11 semiconductors with no atom heavier than tellurium, r²SCAN's split-off energies were typically 5% under the measured ones (in Carrier and Wei, arXiv:cond-mat/0403409), while its gaps are usually too narrow, and its spin splittings have had only one test against measurement (Sakano et al., arXiv:1205.3005)."}, "notes": ["The bands, and so the gap, were made self-consistent with spin–orbit coupling, with no atom moved.", "The crystal has an inversion, which with time reversal keeps every level twofold, so no band's spins are split.", "Coordinates of k are in the reciprocal axes of the conventional cell.", "The remaining notes are on the crystal's structure and ground state.", "Nearly all the compounds of Po from which the hull is built are copies of like elements' compounds, so a missing competing phase is likelier than usual.", "Without spin–orbit coupling, the gap in r²SCAN of a compound of Pb, Bi or Po can be far wider than the real one, as it is in PbTe and Bi₂Te₃.", "With spin–orbit coupling a gap in r²SCAN is usually too narrow, so it needn't be nearer the real one than the gap without."], "structure": {"cell": {"a": 4.247, "c": 13.07}, "sites": [["Sr", "4e", 0, 0, 0.3508], ["H", "4d", 0, 0.5, 0.25], ["Po", "2a", 0, 0, 0]], "relaxed_in": "r²SCAN", "starting_structure": "a guess, made by putting other elements into another crystal's structure, with its cell estimated from like compounds, by learned potentials and a fit to DFT's volumes"}, "values": {"r²SCAN_gap_without_the_coupling_eV": 1.69, "r²SCAN_gap_with_the_coupling_eV": 1.26, "valence_top_at": "zone-boundary point k = (0, 0, 1)", "conduction_bottom_at": "zone-boundary point k = (0.5, 0.5, 0)", "valence_spin_splitting_meV": 0, "valence_spin_splitting_coefficient_α_eV_Å": 0, "conduction_spin_splitting_meV": 0, "conduction_spin_splitting_coefficient_α_eV_Å": 0}, "ground_state": {"method": "r²SCAN", "program": "dft", "energy_above_hull_meV_per_atom": 0, "magnetic_order": "none"}, "notes_on_the_results": {"notes": ["Without the coupling, the valence edge at the zone-boundary point k = (0.5, 0, 0.5) has three levels within 2.23 eV. With it, the second pair of levels there lies 1.47 eV lower than the first, and the third 2.82 eV lower. The closest fit to one threefold level has a split-off energy of 1.37 eV. That doesn't count as a value, since levels so far apart may be unrelated, and fit by chance.", "Without the coupling, the conduction edge isn't a threefold level that lies clear of the other bands, so it gets no split-off energy."]}, "run_times": {"this_property": ["r²SCAN+SOC single point with band energies (5 atoms, 72 k-points, with a search for the band edges over many further k-points): 35 s on 16 vCPUs (Intel Xeon)."]}}